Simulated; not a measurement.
{"formula": "Ba3ThTe7", "space_group": "Imm2", "property": "orbital make-up of the electronic states", "method": {"name": "r²SCAN+rVV10, with Löwdin's projections of the states", "program": "our DFT code", "known_error": "In our tests on 61 crystals, our DFT code and VASP agreed within 0.05 eV on a centre and 1 point on a share nine times in ten, but another choice of orbitals often changes a share by 10 to 60% of itself, and typically moves a centre by 0.1 eV, or by 0.3 for an early metal's d and 0.7 for a metal's p."}, "notes": ["Our DFT code projects the states on free atoms' orbitals, made orthogonal by Löwdin's method, and our own script averages over energy, so counts and shares are approximate.", "A shell's centre is the mean energy of the middle 80% of its filled states, over all its element's atoms, and its marks are the means around their 10% and 90% points. Its count includes its share of the bonds, so a formally empty shell has one too.", "Energies are from the valence-band top, and states are counted down to −12 eV, or −17 for Ba 5p, Th 6d, Te 5s and Te 5p. A shell may have gaps between its marks, so its centre is a mean and needn't be a level. Weight in a distant band can pull a mark far out, and the centre too.", "The shares of the highest filled and the lowest empty state are means over any states that are degenerate with them. Those within 0.3 eV can differ, since a flatter band nearby can outweigh that state.", "In reality the 5f states of Th are much changed by spin–orbit coupling and by correlation, which are left out, so their figures are only a rough guide.", "The rest of the states lies in shells that aren't named, such as most elements' outer s, or in no orbital, as between the atoms. Most metals' empty p shells aren't projected on, so their neighbours' counts and shares take in part of that weight.", "The empty d shell of Ba is projected on for the shares, and not for the counts.", "The d shells of Ba and Th are wide enough to take in part of the neighbours' states, so their weight in the filled states can be too high.", "The f shell of Th is empty in the free atom, so its count is mixed in from other states, and its weight in the filled states depends much on the projection.", "These states are calculated without spin–orbit coupling, which would split Ba 5p, Te 5p, Th 5f and Th 6d."], "caution": "The crystal's structure or ground state is in some doubt; see the notes after the results.", "structure": {"cell": {"a": 6.263, "b": 13.272, "c": 10.156}, "sites": [["Ba", "2a", 0, 0, 0], ["Ba", "4d", 0, 0.2609, 0.2886], ["Th", "2b", 0, 0.5, 0.9027], ["Te", "2a", 0, 0, 0.3457], ["Te", "4c", 0.2785, 0, 0.6935], ["Te", "4d", 0, 0.2639, 0.9449], ["Te", "4d", 0, 0.396, 0.6103]], "relaxed_in": "r²SCAN+rVV10", "starting_structure": "a calculated one, made by putting other elements into a structure from the Materials Project or the Crystallography Open Database and relaxing it with the learned potential PET-OMat"}, "values": {"filled_shells": {"Ba 5p": {"electrons_per_atom": 6.0, "centre_eV": -12.99, "lower_mark_eV": -13.2, "upper_mark_eV": -12.4}, "Th 6d": {"electrons_per_atom": 2.5, "centre_eV": null, "lower_mark_eV": null, "upper_mark_eV": -1.0}, "Th 5f": {"electrons_per_atom": 0.6, "centre_eV": -1.02, "lower_mark_eV": -3.8, "upper_mark_eV": -0.3}, "Te 5s": {"electrons_per_atom": 1.8, "centre_eV": -10.18, "lower_mark_eV": -12.1, "upper_mark_eV": -8.6}, "Te 5p": {"electrons_per_atom": 4.7, "centre_eV": -1.78, "lower_mark_eV": -3.6, "upper_mark_eV": -0.4}}, "shares_within_0.3_eV_of_the_valence_band_top_percent": {"Te 5p": 85, "Ba 5d": 8, "Th 5f": 3, "Th 6d": 2, "the rest": 2}, "shares_within_0.3_eV_of_the_conduction_band_bottom_percent": {"Te 5p": 83, "Ba 5d": 6, "Te 5s": 5, "Th 6d": 1, "the rest": 3}, "shares_of_the_highest_filled_state_percent": {"Te 5p": 86, "Th 5f": 6, "Ba 5d": 5, "Th 6d": 2, "the rest": 2}, "shares_of_the_lowest_empty_state_percent": {"Te 5p": 79, "Ba 5d": 10, "Te 5s": 6, "Th 6d": 1, "the rest": 3}}, "ground_state": {"method": "r²SCAN+rVV10", "program": "our DFT code", "energy_above_hull_meV_per_atom": 27, "magnetic_order": "none"}, "notes_on_the_results": {"notes": ["Part of Th 6d lies far down, among the s bands, which pull its lower mark down to −9.9 eV, and can pull its centre too, which comes out at −2.93 eV, so neither is given as a value.", "The highest energy at which Ba 5p holds most of the states is −12.83 eV, and the next band begins 0.65 eV above that.", "The remaining notes are on the crystal's structure and ground state.", "In r²SCAN+rVV10, a gap as narrow as this crystal's is often half the real one, or less."]}, "run_times": {"this_property": ["Our DFT code, r²SCAN+rVV10 single point with density of states, 2 runs (11 atoms, 6×6×6 k-mesh, 11×11×11 k-mesh for the density of states): 3.2 to 4.3 min each on 16 vCPUs (Intel Xeon).", "Of these, the runs added for the analysis of the shells (methods run: r²SCAN+rVV10) used 51 vCPU-minutes.", "Of these, the runs added for the analysis of the band edges (methods run: r²SCAN+rVV10) used 69 vCPU-minutes.", "A calculation may also rest on runs that weren't added for it."]}}